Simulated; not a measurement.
{"formula": "CaCO3", "space_group": "R-3c", "property": "Bader charges", "method": {"name": "r²SCAN, with Bader's analysis of the density", "program": "our DFT code", "known_error": "In our tests on over 100 crystals, our DFT code's and VASP's mean charges of an element differed by 0.01 e in the median, and by about 0.3 e at most, in perchlorates, where our DFT code's match a calculation with all the electrons."}, "notes": ["A Bader charge is not an oxidation state: in a salt it's usually smaller, and in an alloy it also counts how the atoms share the space.", "Our own script averages the atoms' charges, and gives any maximum of the density on a bond between two like atoms of a non-metal or metalloid to those atoms.", "The remaining notes are on the crystal's structure and ground state.", "The gap in r²SCAN is typically 20 to 30% too narrow, by our tests."], "structure": {"cell": {"a": 5.003, "c": 16.97}, "sites": [["Ca", "6b", 0, 0, 0], ["C", "6a", 0, 0, 0.25], ["O", "18e", 0.2571, 0, 0.25]], "relaxed_in": "r²SCAN", "starting_structure": "a measured one from the Crystallography Open Database"}, "values": {"mean_charges_e": {"Ca": 1.67, "C": 2.37, "O": -1.35}, "mean_basin_volumes_Å3": {"Ca": 12.0, "C": 3.2, "O": 15.4}}, "ground_state": {"method": "r²SCAN", "program": "our DFT code", "energy_above_hull_meV_per_atom": 0, "magnetic_order": "none"}, "run_times": {"this_property": ["Our DFT code, r²SCAN single point with Bader charges (10 atoms, 320 k-points): 5 s on 4 vCPUs (AMD EPYC)."]}}